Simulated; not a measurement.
{"fragment": "SiH2Cl", "formula": "SiH2Cl", "covered_by": "(EtCp)*, 3 in the cell, or 1.9 a nm²", "abbreviations": {"EtCp": "ethylcyclopentadienyl, C7H9"}, "face": "CoSi(100)", "about": "Part of a network of reactions for the thermal atomic layer deposition of CoSi on itself. The slab was cut from the crystal at rev-vdW-DF2's lattice (a = 4.419 Å), and is 7.5 Å thick, with its lowest 50% of atoms held and Co and Si outermost. In rev-vdW-DF2 it had the lowest surface energy, by only 1 to 3%, of 29 endings of 6 low-index faces that aren't polar, each in its smallest cell, at chemical potentials midway between those of the film's equilibria with its two neighbouring solids. In rev-vdW-DF2's tests of this slab with Cl, CO and an adatom, a finer k-mesh than the energies' moved an energy of adsorption by up to 0.008 eV (0.5%), a wider cell (where the site was the same) by 0.005 eV (0.3%), and more held layers by 0.01 eV (0.7%), where the percentages are of those energies' mean size. The clean slab has no moment in rev-vdW-DF2, but r²SCAN+rVV10 has a magnetic state that is 20 meV an atom lower, which isn't used.", "method": "Plane-wave PAW DFT in our DFT code. rev-vdW-DF2 made the structures and vibrations, from starts that learned potentials proposed, and r²SCAN+rVV10, optB88-vdW and RPBE are single points on those structures. optB88-vdW is close kin to rev-vdW-DF2, so their agreement shows little. RPBE has no dispersion, so it binds large fragments too weakly, to the slab and to each other. A star marks what is adsorbed. Energies are electronic, with no zero-point energy unless they say so. PET-MAD ran with D3 dispersion. The slab is Co64Si64, with its lowest 64 atoms held, in a cell of 1.56 nm² by 25 Å, with a dipole correction. Its k-mesh is 2×2 shifted for structures and 2×2 shifted for energies, which are extrapolated from a Gaussian smearing of 0.2 eV. Each energy had a search for lower electronic states. rev-vdW-DF2's also tested for a magnet, and the other methods have spin only where it found one. In a bond or a structure the slab's atoms are marked (s) and the layer's (l), and z is from the slab's highest atom under the layer alone. Atoms count as bonded within 1.22 times the sum of their covalent radii plus 0.1 Å, and hollows of different stacking aren't told apart. Wavenumbers are with the slab held still, so by the reduced mass the stretch of a bond to one of its atoms is too low, by up to about half where that atom is much the lighter. The layer is held still too, so the stretch of a heavy atom's bond to one of its light atoms can be several times too low. The layer's copies are spectators, and whatever the equation names is added to them. Every structure has that same count, which stay whole on the slab but are arranged anew, and its energy is taken against the layer alone, as its own search arranged it, which needn't be the lowest way. What is added can squeeze the spectators into the rest of a small cell, which can cost more than on a wide face at this coverage. Only a metal atom that is added, bare or in a complex, may bond to spectators, and not if one of its ligands is their like. Any other bond to one counts as another species, and so as another step. Whether such a layer would form, or last at a process's temperature, isn't tested here.", "the_layer_alone_in_rev-vdW-DF2": {"copies_by_their_bonds": {"C to 1 Co (×2); C to 1 Si": 3}}, "known_errors": ["Against 9 binding energies of H, O and small molecules on Ru, Rh and Ir, derived from measurements, the mean absolute error was 0.33 eV (29% of the mean size) in rev-vdW-DF2, 0.49 (43%) in r²SCAN+rVV10, 0.33 (29%) in optB88-vdW and 0.29 (25%) in RPBE. In rev-vdW-DF2, all of them were too strong. RPBE's error is mostly that of NH₃ and two alkanes, which it binds too weakly or not at all. In rev-vdW-DF2, 7 differences between them of over 0.2 eV (0.61 on average) were 25% off, and 100% had the right sign. So rev-vdW-DF2 missed our pass mark (0.2 eV and 25%, with differences under 50% off and 85% right in sign). Trends between faces are barely tested. No measured case had a halogen, a precursor or a large ligand, or was on Mo or a compound.", "That check is of clean faces. Among spectators only two values were checked, water's binding among O on Ru and CO's barrier to burning among O on Rh (with 0.44 of a layer, against the measured 0.5), and the mean absolute error was 0.18 eV (20% of the mean size) in rev-vdW-DF2, 0.33 (37%) in r²SCAN+rVV10, 0.18 (21%) in optB88-vdW and 0.27 (30%) in RPBE. These are too few for a pass.", "A lower arrangement may exist. A fragment that is no step's reactant has seldom had such a start.", "Of 161 random states and tops on covered faces, a search twice as long from another seed found one lower by over 0.1 eV for 29 (18%), by 1.12 eV at most, and only a higher one for 25. It found one for 1 of the 2 that had none.", "In 14 random cases with no spin in the narrower cells, VASP's r²SCAN+rVV10 gave the saddles' heights over their two ends within 0.008 eV of this program's on average (1.0% of their mean size), and 0.04 eV at worst."], "search": "The learned potential PET-MAD relaxed 72 starts, and then 32 changes to the lowest. Some were set aside, as it bonded to a spectator (7 starts); it broke up (2 starts). Another learned potential relaxed the lowest again. DFT relaxed 4 of the proposed structures.", "reaction": "SiH4(g) + HCl(g) → SiH2Cl* + 1.5 H2(g)", "its_energy_eV": {"covered": {"rev-vdW-DF2": -2.16, "r²SCAN+rVV10": -2.42, "optB88-vdW": -2.05, "RPBE": -1.25, "range": "1.17 eV, 59% of their mean size (0.37 eV without RPBE)", "signs": "agree"}, "clean": {"rev-vdW-DF2": -2.28, "r²SCAN+rVV10": -2.54, "optB88-vdW": -2.12, "RPBE": -1.39}}, "rise_from_the_clean_face_eV": {"rev-vdW-DF2": 0.12, "r²SCAN+rVV10": 0.12, "optB88-vdW": 0.07, "RPBE": 0.14, "range": "0.07 eV, 62% of their mean size (0.05 eV without RPBE)", "signs": "agree"}, "in_rev-vdW-DF2": {"bonded": "Si to 2 Co and 1 Si; H to 1 Co; Cl to 1 Co", "bonded_on_the_clean_face": "Si to 2 Co and 2 Si; H to 1 Co; Cl to 1 Co", "bonds_to_the_slab_Å": {"Si1–Co(s)": [2.23, 2.25], "Si1–Si(s)": [2.58], "H3–Co(s)": [1.58], "Cl4–Co(s)": [2.44]}, "own_bonds_Å": {"Si1–H2": 1.49, "Si1–H3": 1.82, "Si1–Cl4": 2.28}, "bader_charge_e": -0.13, "bader_charges_e": {"Si1": 1.53, "H2": -0.62, "H3": -0.36, "Cl4": -0.67}, "work_function_eV": {"the_layer_alone": 4.06, "with_it": 4.13}, "wavenumbers_cm-1": "85 124 155 216 297 337 440 491 741 871 1645 2120", "to_the_nearest_spectators_Å": ["Si1–H(l) 2.67", "Cl4–H(l) 2.86", "H3–H(l) 3.83"], "structure_Å": "Si1 0.00 0.00 1.22; H2 0.57 0.76 2.37; H3 -1.71 0.52 1.55; Cl4 0.64 -1.96 2.20; Co(s) 0.63 -0.09 -0.92; Si(s) -1.05 -1.78 -0.32; Co(s) -1.83 0.41 -0.02; Co(s) 1.10 -2.62 -0.10; H(l) 0.20 2.49 2.18; H(l) 3.10 -0.76 3.04; H(l) -3.75 3.67 2.28"}, "notes": ["Some of the clean face's values are from a cell of another width."], "run_times": ["a search for a fragment's layers with the learned potential PET-MAD (288 atoms): 15,707 s on 16 vCPUs (AMD EPYC).", "anneals by molecular dynamics, and relaxations with a learned potential, and not DFT (176 atoms): 137 s on one shared H100.", "relaxations with a learned potential, and not DFT, 2 runs (176 to 180 atoms): 2 to 3 s each on one shared H100.", "rev-vdW-DF2 relaxation of a slab in our DFT code, 8 runs (176 to 180 atoms): 203 to 622 s each on 16 vCPUs (AMD EPYC, Intel Xeon).", "rev-vdW-DF2 single point on a slab in our DFT code, with a search for lower electronic states, 4 runs (176 to 180 atoms): 99 to 3,667 s each on 16 vCPUs (AMD EPYC, Intel Xeon).", "a search for a fragment's poses with the learned potential PET-MAD (132 atoms): 242 s on 16 vCPUs (AMD EPYC).", "a search for a fragment's poses among spectators with the learned potential PET-MAD (180 atoms): 1,256 s on 16 vCPUs (Intel Xeon).", "r²SCAN+rVV10 single point on a slab in our DFT code, with a search for lower electronic states, 2 runs (176 to 180 atoms): 273 to 367 s each on 16 vCPUs (AMD EPYC, Intel Xeon).", "optB88-vdW single point on a slab in our DFT code, with a search for lower electronic states, 2 runs (176 to 180 atoms): 111 to 123 s each on 16 vCPUs (Intel Xeon).", "RPBE single point on a slab in our DFT code, with a search for lower electronic states, 2 runs (176 to 180 atoms): 51 to 79 s each on 16 vCPUs (AMD EPYC).", "rev-vdW-DF2 force constants of an adsorbate by finite differences in our DFT code (180 atoms): 517 s on 16 vCPUs (AMD EPYC)."]}